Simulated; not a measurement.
{"formula": "LaCu3Co4O12", "space_group": "Im-3", "property": "phonon spectrum", "method": {"name": "harmonic phonons by finite displacements in r²SCAN+U", "program": "The DFT code for the forces and phonopy 4.13 for the interpolation, with our own scripts for the force constants and sums", "known_error": "In our tests of r²SCAN on insulators without moments, the highest optical frequency at Γ, without any longitudinal shift, was typically 1.3% from the measured one (91 crystals) and the entropy at 298 K 1.2% (62), with nine in ten within about 6 and 4%, but one soft polar mode was 30% too low."}, "notes": ["The force constants are from frozen waves at 5 distinct wavevectors, on a superlattice that is at least 12 Å across.", "Its magnetic state has less symmetry than its space group, as has any distortion that comes with it, which can split modes, and where it makes two kinds of one named point, the softer is listed.", "The LO–TO splitting is from Born charges and ε∞ found by perturbation theory with r²SCAN+U.", "The optical frequencies at Γ are without the shift of the longitudinal modes.", "The sums over the modes are given whether or not the crystal survives to each temperature, and leave out anharmonicity and thermal expansion.", "An instability between the calculated wavevectors could be missed, as could a weak one to a uniform strain.", "The Debye temperature is that of a Debye spectrum with the same mean frequency, and can lie far from the usual one, which rests on the sound waves.", "The dispersion's lines are in the reciprocal axes of the conventional cell, and run from Γ up to the wave that doubles the primitive cell. A point with * is interpolated, which is least sure for the lowest branches, and can make a real mode imaginary. At ζ = 0 the longitudinal modes have their shift for that direction.", "The remaining notes are on the crystal's structure and ground state.", "r²SCAN binds monovalent Cu in oxides too weakly against divalent Cu and the metal, by about 0.1 eV for each Cu atom in our test against measurement. So it makes Cu₂O unstable against CuO and Cu, though the real one is stable.", "In a compound of low-spin Fe, Co or Ni without moments, the gap in r²SCAN+U can be too wide as well as too narrow."], "caution": "The crystal's structure or ground state is in some doubt; see the notes after the results.", "structure": {"cell": {"a": 7.153}, "sites": [["La", "2a", 0, 0, 0], ["Cu", "6b", 0, 0.5, 0.5], ["Co", "8c", 0.25, 0.25, 0.25], ["O", "24g", 0, 0.1766, 0.3113]], "relaxed_in": "r²SCAN+U (U = 2.3 eV on Co)", "starting_structure": "a calculated one from the Alexandria database"}, "values": {"has_imaginary_modes": false, "highest_frequency_cm-1": 688, "optical_frequencies_at_gamma_cm-1": [160, 160, 160, 184, 184, 184, 220, 220, 220, 249, 249, 257, 257, 257, 263, 290, 290, 290, 338, 338, 338, 352, 352, 352, 373, 373, 376, 376, 376, 411, 411, 411, 474, 551, 551, 551, 576, 579, 579, 579, 585, 591, 591, 600, 600, 600, 632, 632, 632, 632, 632, 670, 670, 670, 677, 677, 677], "highest_longitudinal_frequency_at_gamma_cm-1": 688, "frequencies_at_zone_boundary_cm-1": {"N": [111, 122, 150, 157, 167, 176, 188, 198, 200, 210, 217, 227, 235, 243, 245, 273, 274, 277, 280, 282, 301, 315, 316, 318, 323, 335, 353, 373, 376, 378, 391, 393, 394, 403, 417, 465, 548, 560, 572, 574, 575, 577, 582, 589, 593, 593, 596, 605, 624, 625, 634, 638, 641, 647, 661, 668, 672, 673, 675, 675], "H": [144, 144, 144, 195, 195, 195, 201, 201, 201, 219, 219, 219, 222, 222, 222, 243, 243, 243, 289, 289, 289, 319, 322, 322, 333, 333, 333, 358, 358, 358, 393, 393, 393, 422, 422, 476, 549, 549, 549, 555, 555, 555, 597, 597, 597, 605, 605, 612, 612, 612, 643, 654, 654, 654, 662, 662, 662, 663, 663, 665]}, "dispersion_cm-1": {"(ζ, 0, 0)": {"ζ = 0": [0, 0, 0, 160, 160, 166, 184, 184, 184, 220, 220, 221, 249, 249, 257, 257, 257, 263, 290, 290, 290, 338, 338, 343, 352, 352, 353, 373, 373, 376, 376, 379, 411, 411, 427, 474, 551, 551, 551, 576, 579, 579, 579, 585, 591, 591, 600, 600, 632, 632, 632, 632, 632, 633, 670, 670, 672, 677, 677, 688], "ζ = 1/2*": [93, 95, 153, 165, 170, 180, 190, 191, 196, 215, 220, 221, 222, 236, 243, 250, 273, 280, 284, 295, 304, 312, 314, 325, 344, 344, 345, 362, 366, 370, 389, 398, 399, 403, 422, 470, 560, 561, 564, 568, 569, 574, 579, 584, 584, 585, 597, 605, 626, 628, 635, 643, 649, 656, 662, 663, 667, 668, 669, 681], "ζ = 1": [144, 144, 144, 195, 195, 195, 201, 201, 201, 219, 219, 219, 222, 222, 222, 243, 243, 243, 289, 289, 289, 319, 322, 322, 333, 333, 333, 358, 358, 358, 393, 393, 393, 422, 422, 476, 549, 549, 549, 555, 555, 555, 597, 597, 597, 605, 605, 612, 612, 612, 643, 654, 654, 654, 662, 662, 662, 663, 663, 665]}, "(ζ, ζ, 0)": {"ζ = 0": [0, 0, 0, 160, 160, 166, 184, 184, 184, 220, 220, 221, 249, 249, 257, 257, 257, 263, 290, 290, 290, 338, 338, 343, 352, 352, 353, 373, 373, 376, 376, 379, 411, 411, 427, 474, 551, 551, 551, 576, 579, 579, 579, 585, 591, 591, 600, 600, 632, 632, 632, 632, 632, 633, 670, 670, 672, 677, 677, 688], "ζ = 1/4*": [68, 76, 122, 161, 162, 174, 185, 186, 191, 215, 217, 221, 233, 245, 249, 260, 265, 283, 284, 293, 299, 328, 332, 333, 339, 339, 353, 372, 374, 377, 385, 388, 402, 405, 419, 470, 558, 559, 561, 568, 577, 577, 583, 584, 591, 593, 595, 598, 631, 633, 635, 636, 640, 640, 666, 669, 670, 673, 675, 681], "ζ = 1/2": [111, 122, 150, 157, 167, 176, 188, 198, 200, 210, 217, 227, 235, 243, 245, 273, 274, 277, 280, 282, 301, 315, 316, 318, 323, 335, 353, 373, 376, 378, 391, 393, 394, 403, 417, 465, 548, 560, 572, 574, 575, 577, 582, 589, 593, 593, 596, 605, 624, 625, 634, 638, 641, 647, 661, 668, 672, 673, 675, 675]}, "(ζ, ζ, ζ)": {"ζ = 0": [0, 0, 0, 160, 160, 166, 184, 184, 184, 220, 220, 221, 249, 249, 257, 257, 257, 263, 290, 290, 290, 338, 338, 343, 352, 352, 353, 373, 373, 376, 376, 379, 411, 411, 427, 474, 551, 551, 551, 576, 579, 579, 579, 585, 591, 591, 600, 600, 632, 632, 632, 632, 632, 633, 670, 670, 672, 677, 677, 688], "ζ = 1/2*": [142, 142, 142, 171, 171, 171, 182, 182, 200, 200, 200, 244, 245, 245, 250, 287, 287, 287, 290, 295, 295, 295, 312, 312, 329, 329, 329, 377, 377, 377, 393, 393, 404, 404, 404, 458, 563, 563, 563, 566, 566, 584, 586, 586, 586, 607, 607, 607, 625, 625, 626, 644, 645, 645, 667, 667, 669, 672, 673, 673], "ζ = 1": [144, 144, 144, 195, 195, 195, 201, 201, 201, 219, 219, 219, 222, 222, 222, 243, 243, 243, 289, 289, 289, 319, 322, 322, 333, 333, 333, 358, 358, 358, 393, 393, 393, 422, 422, 476, 549, 549, 549, 555, 555, 555, 597, 597, 597, 605, 605, 612, 612, 612, 643, 654, 654, 654, 662, 662, 662, 663, 663, 665]}}, "density_of_states": {"bin_width_cm-1": 40, "percent_of_modes": [0, 0, 2, 3, 8, 9, 7, 8, 8, 9, 4, 2, 0, 3, 15, 9, 14, 0]}, "mean_frequency_cm-1": 414, "mean_frequency_by_element_cm-1": {"La": 169, "Cu": 284, "Co": 321, "O": 498}, "debye_temperature_of_the_mean_frequency_K": 795, "widest_gap_cm-1": 72, "branch_groups": [{"branches": 35, "range_cm-1": [0, 427], "kinetic_energy_percent": {"O": 38, "Co": 30, "Cu": 23}}, {"branches": 1, "range_cm-1": [458, 476], "kinetic_energy_percent": {"O": 89}}, {"branches": 24, "range_cm-1": [548, 688], "kinetic_energy_percent": {"O": 90}}], "zero_point_energy_meV_per_atom": 77.0, "vibrational_free_energy_meV_per_atom": {"50 K": 77, "100 K": 76, "200 K": 71, "298 K": 59, "600 K": -12, "1000 K": -159}, "vibrational_entropy_J_per_K_mol_atoms": {"50 K": 0.4, "100 K": 2.4, "200 K": 8.6, "298 K": 14.8, "600 K": 29.2, "1000 K": 41.2}, "isochoric_heat_capacity_J_per_K_mol_atoms": {"50 K": 1.1, "100 K": 5.3, "200 K": 13.1, "298 K": 17.8, "600 K": 22.7, "1000 K": 24.1}, "isochoric_specific_heat_at_298_K_J_per_g_K": 0.469, "mean_on_site_force_constant_N_per_m": {"La": 267, "Cu": 384, "Co": 407, "O": 258}, "rms_displacement_along_one_axis_at_298_K_Å": {"La": 0.052, "Cu": 0.053, "Co": 0.048, "O": 0.065}, "rms_displacement_along_one_axis_at_0_K_Å": {"La": 0.028, "Cu": 0.034, "Co": 0.032, "O": 0.05}}, "ground_state": {"method": "r²SCAN+U", "program": "dft", "energy_above_hull_meV_per_atom": 15, "magnetic_order": "none"}, "notes_on_the_results": {"notes": ["The zone's boundary is listed only where a wave doubles the cell. The softest mode there has 53% of its kinetic energy on La, 22% on O, 15% on Co and 11% on Cu, and moves the atoms mostly across the wavevector. La moves furthest.", "The remaining notes are on the crystal's structure and ground state.", "One compound that might be among its lowest competing phases, Cu₅Co₁₉O₃₂ (structure by analogy, space group R3m, with 56 atoms in its primitive cell), went uncalculated, so the energy above the hull may be too low."]}, "run_times": {"this_property": ["r²SCAN+U single point (20 atoms, 256 k-points): 34 s on 4 vCPUs (AMD EPYC).", "r²SCAN+U single point, 85 runs: from 25 s (20 atoms, 256 k-points) to 87 s (40 atoms, 128 k-points) on 16 vCPUs (AMD EPYC), summing to 84 min.", "r²SCAN+U DFPT permittivity and Born charges with their ground state (20 atoms, 108 k-points, further k-points of its own for the field's response): 73 s on 16 vCPUs (AMD EPYC).", "phonopy, phonon spectrum and thermal properties from given force constants (20 atoms): 12 s on 4 vCPUs (Intel Xeon).", "phonopy, phonon density of states from given force constants (20 atoms): 5 s on 4 vCPUs (Intel Xeon).", "phonopy, phonon dispersion from given force constants (20 atoms): 2 s on 4 vCPUs (Intel Xeon).", "Together these used 23 vCPU-hours."]}}